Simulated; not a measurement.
{"material": "LaCu2Sn2", "space_group": "P4/nmm (129)", "method": "Plane-wave PAW DFT in our DFT code, on a perfect, fully ordered crystal, which may really be disordered, or stable only at another pressure or temperature. The main method, r²SCAN, relaxed it at 0 K within its space group, and searched its primitive cell for a lower electronic or magnetic state. Its Fermi surface is in r²SCAN, PBEsol, LAK (the meta-GGA of Lebeda, Aschebrock and Kümmel), HSE06 and r²SCAN with spin–orbit coupling, all from that structure and any moments, with no further search. Spin–orbit coupling is left out unless it's named. The interpolated bands were cut into sheets at a row of energies, for a thermal mean at 295 K, and Chambers's formula was summed over the electrons' semiclassical orbits on them, without magnetic breakdown. Except in any section on phonons, the scattering isn't calculated. Every state is assumed to have either the same mean free path λ or the same relaxation time, whose size then cancels from the weak-field Hall coefficient. In r²SCAN, PBEsol, LAK, HSE06 and r²SCAN with spin–orbit coupling the sheets are the program's coarser ones, since the run with the usual ones failed. The Hall tensors for assumed scattering in r²SCAN, PBEsol, LAK, HSE06 and r²SCAN with spin–orbit coupling, at 295 K, and any bands' parts of them, come instead from further runs, in which our own code summed the weak-field limit of Chambers's formula over the sheets' triangles, with no orbits. Those sheets were cut at the usual accuracy, though in LAK and HSE06 without the program's optional refinement.", "definitions": "The Hall tensor R is that of E = (R B) × J, and is negative for electrons. Its mean is a third of its trace. The Hall density is 1/|eR|, from that mean, and counts the carriers only for a single round pocket. ρλ is the resistivity times an equal path, and its mean is that of the mean conductivity. The Hall mobility is the size of the mean R over the mean resistivity, so in an anisotropic metal it mixes directions. It's left out where the anisotropy is extreme, or puts it above the mobility for every choice of axes. The ballistic conductance is per area of the named plane. x lies along a, y in the plane of a and b, and z at right angles to both.", "tests": "Our tests, as shares of a Hall tensor's largest component (or of 0.5e-10 m³/C, if that is more), for assumed scattering: in the main method, finer meshes and sheets moved about 4,000 metals' tensors at 0 K by a median 0.3%, about one in 100 by over 10%, and the worst by 56%. Our own sum over the triangles stands in for the orbits where the usual sheets failed, where ρλ differs over tenfold between directions, or where the tensors at 0 and 295 K lie very far apart. In PBEsol, VASP with BoltzTraP2 repeated 131 cells of up to 8 atoms within a median 2.5% for equal paths and 5% for equal times, though a tenth were over about 20% off, and the worst 73%. The finer settings moved the mean transverse magnetoresistance at 100 T nm by a median 0.3% of itself and up to 20%, where it's over 0.001%. HSE06's k-mesh is twice as coarse as the others', and neither it nor the phonons' meshes were tested.", "lab_check": "Our Hall coefficients missed their lab check, which was fixed beforehand for equal paths. In 15 nonmagnetic compounds at room temperature, two of them silicides and none an aluminide, the main method's differed from the measured ones by a median 59%, with one sign wrong, and 5 of 14 elements' signs were wrong too. For equal times the compounds' differed by 57%, with no sign wrong. With the phonons' own scattering they differed by 39%, with no sign wrong, in the 14 that gave a value. Most of the measurements are of films or were read off figures, and three doubtful ones were left out. Other studies of three of our worst misses, which we looked for only afterwards, differ from those used by up to tenfold and lie nearer to ours, so these figures may overstate our errors up to twofold.", "doubts": ["Some of these results are doubtful; see the notes after them."], "with_the_phonons'_scattering": "Its phonons weren't calculated, so its stability is unchecked too.", "Hall_coefficient_at_295_K_for_assumed_scattering_1e-10_m3_C": {"r²SCAN": {"equal_mean_free_paths": {"field along a": 3.37, "field along c": 3.92, "mean": 3.56}, "equal_relaxation_times": {"field along a": 3.56, "field along c": 2.04, "mean": 3.06}}, "PBEsol": {"equal_mean_free_paths": {"field along a": 2.23, "field along c": 4.23, "mean": 2.9}, "equal_relaxation_times": {"field along a": 3.02, "field along c": 2.0, "mean": 2.68}}, "LAK": {"equal_mean_free_paths": {"field along a": 4.52, "field along c": 3.17, "mean": 4.07}, "equal_relaxation_times": {"field along a": 3.81, "field along c": 1.75, "mean": 3.13}}, "HSE06": {"equal_mean_free_paths": {"field along a": 5.15, "field along c": 4.7, "mean": 5.0}, "equal_relaxation_times": {"field along a": 2.73, "field along c": 1.78, "mean": 2.41}}, "r²SCAN with spin–orbit coupling": {"equal_mean_free_paths": {"field along a": 4.01, "field along c": 3.91, "mean": 3.98}, "equal_relaxation_times": {"field along a": 3.93, "field along c": 1.93, "mean": 3.26}}}, "its_mean_for_equal_paths": {"sign": "All 5 methods with a value have it positive, though they share that assumption.", "range_across_methods_1e-10_m3_C": 2.1, "as_percent_of_their_mean_size": 54.0}, "from_that_mean": {"r²SCAN": {"sign": "as of holes", "Hall_density_1e22_per_cm3": 1.76, "Hall_density_per_atom": 0.377, "Hall_mobility_for_each_nm_of_path_cm2_V_s": 2.05}, "PBEsol": {"sign": "as of holes", "Hall_density_1e22_per_cm3": 2.15, "Hall_density_per_atom": 0.462, "Hall_mobility_for_each_nm_of_path_cm2_V_s": 1.68}, "LAK": {"sign": "as of holes", "Hall_density_1e22_per_cm3": 1.53, "Hall_density_per_atom": 0.329, "Hall_mobility_for_each_nm_of_path_cm2_V_s": 2.34}, "HSE06": {"sign": "as of holes", "Hall_density_1e22_per_cm3": 1.25, "Hall_density_per_atom": 0.268, "Hall_mobility_for_each_nm_of_path_cm2_V_s": 2.75}, "r²SCAN with spin–orbit coupling": {"sign": "as of holes", "Hall_density_1e22_per_cm3": 1.57, "Hall_density_per_atom": 0.337, "Hall_mobility_for_each_nm_of_path_cm2_V_s": 2.21}}, "by_band_in_r²SCAN_for_equal_paths": {"about": "The bands near the Fermi level, upwards in energy, but for those with next to no part. Two that a screw axis sticks together on a face of the zone count as one.", "bands": [{"percent_of_the_conductivity": 35.4, "part_of_the_mean_Hall_coefficient_1e-10_m3_C": 7.34}, {"percent_of_the_conductivity": 64.6, "part_of_the_mean_Hall_coefficient_1e-10_m3_C": -3.79}]}, "magnetoresistance": {"about": "The rise of the resistivity in a field, in % and to no finer than 0.001, for equal paths. It depends only on the field times the path. A mean is over fields and currents along x, y and z. These values have no lab check.", "transverse_mean": {"r²SCAN": {"100 T nm": 4.4, "1000 T nm": 73.0}, "PBEsol": {"100 T nm": 4.4, "1000 T nm": 76.0}, "LAK": {"100 T nm": 4.0, "1000 T nm": 69.0}, "HSE06": {"100 T nm": 4.0, "1000 T nm": 67.0}, "r²SCAN with spin–orbit coupling": {"100 T nm": 4.0, "1000 T nm": 71.0}}, "longitudinal_mean": {"r²SCAN": {"100 T nm": 2.4, "1000 T nm": 31.0}, "PBEsol": {"100 T nm": 2.3, "1000 T nm": 30.0}, "LAK": {"100 T nm": 2.2, "1000 T nm": 32.0}, "HSE06": {"100 T nm": 2.2, "1000 T nm": 30.0}, "r²SCAN with spin–orbit coupling": {"100 T nm": 2.0, "1000 T nm": 28.0}}, "in_r²SCAN_at_100_T_nm": {"field along x": {"current along x": 2.3, "current along y": 3.6, "current along z": 6.1}, "field along y": {"current along x": 3.6, "current along y": 2.3, "current along z": 6.1}, "field along z": {"current along x": 3.4, "current along y": 3.4, "current along z": 2.6}}}, "Fermi_surface": {"r²SCAN": {"rho_lambda_1e-16_ohm_m2": {"along a": 15.0, "along c": 25.5, "mean": 17.3}, "mean_speed_1e5_m_s": 6.99, "ballistic_conductance_1e15_S_m2": {"(001)": 0.329, "(100)": 0.479, "(110)": 0.461, "(101)": 0.467, "(111)": 0.455}}, "PBEsol": {"rho_lambda_1e-16_ohm_m2": {"along a": 15.1, "along c": 24.3, "mean": 17.3}, "mean_speed_1e5_m_s": 6.47, "ballistic_conductance_1e15_S_m2": {"(001)": 0.337, "(100)": 0.477, "(110)": 0.458, "(101)": 0.467, "(111)": 0.454}}, "LAK": {"rho_lambda_1e-16_ohm_m2": {"along a": 15.0, "along c": 25.3, "mean": 17.4}, "mean_speed_1e5_m_s": 7.13, "ballistic_conductance_1e15_S_m2": {"(001)": 0.332, "(100)": 0.478, "(110)": 0.459, "(101)": 0.466, "(111)": 0.452}}, "HSE06": {"rho_lambda_1e-16_ohm_m2": {"along a": 15.5, "along c": 28.0, "mean": 18.2}, "mean_speed_1e5_m_s": 8.45, "ballistic_conductance_1e15_S_m2": {"(001)": 0.307, "(100)": 0.464, "(110)": 0.442, "(101)": 0.451, "(111)": 0.435}}, "r²SCAN with spin–orbit coupling": {"rho_lambda_1e-16_ohm_m2": {"along a": 15.5, "along c": 26.7, "mean": 18.0}, "mean_speed_1e5_m_s": 6.79, "ballistic_conductance_1e15_S_m2": {"(001)": 0.314, "(100)": 0.461, "(110)": 0.446, "(101)": 0.451, "(111)": 0.44}}}, "at_0_K": {"Hall_coefficient_1e-10_m3_C": {"r²SCAN": {"equal_mean_free_paths": {"field along a": 3.93, "field along c": 5.28, "mean": 4.38}, "equal_relaxation_times": {"field along a": 3.95, "field along c": 2.42, "mean": 3.44}}}, "largest_change_of_a_component_with_finer_meshes_and_sheets_in_r²SCAN": {"equal_mean_free_paths": {"1e-10_m3_C": 0.025, "percent_of_the_largest_component": 0.5}, "equal_relaxation_times": {"1e-10_m3_C": 0.002, "percent_of_the_largest_component": 0.1}}}, "copper_calculated_likewise": {"Hall_coefficient_at_295_K_1e-10_m3_C": {"with_the_phonons'_scattering": {"r²SCAN": -0.399, "PBEsol": -0.389, "RPBE": -0.477}, "equal_mean_free_paths": {"r²SCAN": -0.357, "PBEsol": -0.358, "LAK": -0.35, "HSE06": -0.375}, "equal_relaxation_times": {"r²SCAN": -0.452, "PBEsol": -0.453, "LAK": -0.444, "HSE06": -0.472}}, "transverse_magnetoresistance_at_100_T_nm_percent": {"r²SCAN": 0.027, "PBEsol": 0.027, "LAK": 0.027, "HSE06": 0.028}}, "structure_in_r²SCAN": {"conventional_cell": {"lengths_A": [4.505, 4.505, 10.5794], "angles_deg": [90.0, 90.0, 90.0]}, "primitive_vectors_A": [[4.505, 0.0, 0.0], [0.0, 4.505, 0.0], [0.0, 0.0, 10.5794]], "fractional_sites": [["La", 0.5, 0.0, 0.2387], ["La", 0.0, 0.5, 0.7613], ["Cu", 0.0, 0.0, 0.0], ["Cu", 0.5, 0.5, 0.0], ["Cu", 0.5, 0.0, 0.6336], ["Cu", 0.0, 0.5, 0.3664], ["Sn", 0.0, 0.0, 0.5], ["Sn", 0.5, 0.5, 0.5], ["Sn", 0.5, 0.0, 0.8748], ["Sn", 0.0, 0.5, 0.1252]]}, "notes_on_the_results": {"doubts": ["In HSE06 the program warned of a possible lower state, with a gap or unpaired spins, though true metals can get that warning too. None was searched for."]}, "run_times": ["r²SCAN relaxation of the crystal, with a search for lower electronic states, in our DFT code (10 atoms): 197 s on 32 vCPUs (Intel Xeon).", "r²SCAN Fermi sheets at 295 K, with their orbits in a magnetic field, in our DFT code, in which at least one calculation stopped for want of memory: 93 s on 16 vCPUs (Intel Xeon).", "r²SCAN Fermi sheets at 295 K, with their orbits in a magnetic field, in our DFT code (10 atoms): 69 s on 16 vCPUs (AMD EPYC).", "r²SCAN Fermi sheets at 0 K, with their orbits in a magnetic field, in our DFT code, 2 runs (10 atoms): 80 to 119 s each on 16 vCPUs (Intel Xeon).", "PBEsol Fermi sheets at 295 K, with their orbits in a magnetic field, in our DFT code, in which at least one calculation stopped for want of memory: 84 s on 16 vCPUs (AMD EPYC).", "PBEsol Fermi sheets at 295 K, with their orbits in a magnetic field, in our DFT code (10 atoms): 64 s on 16 vCPUs (AMD EPYC).", "LAK Fermi sheets at 295 K, with their orbits in a magnetic field, in our DFT code, in which at least one calculation stopped for want of memory: 199 s on 16 vCPUs (Intel Xeon).", "LAK Fermi sheets at 295 K, with their orbits in a magnetic field, in our DFT code (10 atoms): 68 s on 16 vCPUs (AMD EPYC).", "HSE06 Fermi sheets at 295 K, with their orbits in a magnetic field, in our DFT code, in which at least one calculation stopped for want of memory: 108 s on 16 vCPUs (AMD EPYC).", "HSE06 Fermi sheets at 295 K, with their orbits in a magnetic field, in our DFT code (10 atoms): 100 s on 16 vCPUs (Intel Xeon).", "r²SCAN with spin–orbit coupling Fermi sheets at 295 K, with their orbits in a magnetic field, in our DFT code, in which at least one calculation stopped for want of memory: 490 s on 16 vCPUs (Intel Xeon).", "r²SCAN with spin–orbit coupling Fermi sheets at 295 K, with their orbits in a magnetic field, in our DFT code (10 atoms): 166 s on 16 vCPUs (Intel Xeon).", "r²SCAN Fermi sheets at 295 K, for the sum over their triangles, in our DFT code (10 atoms): 203 s on 16 vCPUs (AMD EPYC).", "PBEsol Fermi sheets at 295 K, for the sum over their triangles, in our DFT code, 2 runs (10 atoms): 51 to 265 s each on 16 vCPUs (AMD EPYC, Intel Xeon).", "LAK Fermi sheets at 295 K, for the sum over their triangles, in our DFT code (10 atoms): 30 s on 16 vCPUs (AMD EPYC).", "HSE06 Fermi sheets at 295 K, for the sum over their triangles, in our DFT code (10 atoms): 149 s on 16 vCPUs (Intel Xeon).", "r²SCAN with spin–orbit coupling Fermi sheets at 295 K, for the sum over their triangles, in our DFT code, 2 runs (10 atoms): 120 to 924 s each on 16 vCPUs (AMD EPYC)."]}